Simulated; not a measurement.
{"material": "amorphous SiO₂/largely crystalline HfO₂ with an oxide layer of 75% Tl and 25% Sc", "family": "dipole layers between amorphous silica and largely crystalline hafnia", "design": {"dopant": "Sc", "codopant": "Tl", "share": 75}, "added_cations_1e14_per_cm2": {"Sc": 1.81, "Tl": 5.44}, "method": "Learned potentials made this structure. NEP89 quenched the two films, and PET-MAD relaxed them, and then, with every mass set to 25 u, melted the middle of the stack at 5000 K, held it at 3200 K for 4.5 ps, cooled it to 1400 K in 9 ps and then to 100 K, and relaxed it. r²SCAN at 500 eV (PAW, Γ point, dipole correction) then relaxed it for up to 12 steps, towards 0.12 eV/Å. Atoms tagged 0 stayed where the potentials put them, and those tagged 2 moved as one body. The undoped stacks' and crystalline oxides' values were calculated beforehand in the DFT code, with the same PAW files. A threshold shift is the vacuum step of a blank, which is the same stack with a layer of HfO₂, less this stack's.", "check_against_measurements": "This method missed its check: for six elements, differences between mean shifts were 0.32 V off, where 0.25 was allowed and predicting no change gives 0.44. That supports a large change's direction, and not its size. The other quantities are unchecked. Measured with Sc alone, in other stacks: −0.05 V for a whole film of its oxide, with fixed charge taken out (Adachi et al., ECS Transactions 11(4), 157, 2007). No measured shift was compared for Tl.", "limits": "There is no silicon channel, gate metal or fixed charge, and the layer was put at the interface by hand. The potentials have no explicit long-range electrostatics. PET-MAD's energies favour large dipoles more than r²SCAN's do, so it probably exaggerates differences between layers. The slab's free faces can set its gap. The melt's height is fixed by an assumed volume for each oxide, which the added thickness mostly repeats.", "note": "This is one small glass. Its step scatters from glass to glass by 0.6 to 1.2 V, depending on the layer, so only the mean of many is a prediction. A state's shares are as the DFT code divides it among the atoms, and another division would give other shares.", "zero_of_the_shifts": "The blank only adds HfO₂ to HfO₂, which should shift nothing, yet its vacuum step lies 0.26 ± 0.05 V from that of the stack with no layer, for an unknown cause. So the zero of these shifts is unsure by about that much, and those from the blank were mostly more negative than the measured ones.", "threshold_shift_of_all_cells_V": {"mean": -1.043, "standard_error": 0.072, "cells": 125, "mean_from_the_stack_with_no_layer": -0.776}, "r2SCAN": {"vacuum_step_hafnia_less_silica_eV": -0.866, "slab_gap_eV": 3.011, "highest_filled_state_shares": {"Si": 0.02, "O": 0.61, "Hf": 0.02, "Sc": 0.02, "Tl": 0.33}, "lowest_empty_state_shares": {"Si": 0.01, "O": 0.29, "Hf": 0.06, "Sc": 0.01, "Tl": 0.63}, "threshold_shift_V": -0.507, "largest_force_left_eV_per_angstrom": 0.076, "dopants": {"Sc": {"effective_coordination_number": 4.06, "oxygen_bond_angstrom": 2.032, "share_of_its_oxygens_on_Si": 0.25, "share_of_its_oxygens_on_Hf": 0.62}, "Tl": {"effective_coordination_number": 3.44, "oxygen_bond_angstrom": 2.662, "share_of_its_oxygens_on_Si": 0.48, "share_of_its_oxygens_on_Hf": 0.57}}, "Si_O_Si_bridges": 45, "oxygens_on_one_Si": 6, "O_O_bonds": 0}, "structure_from_the_learned_potentials": {"cell_angstrom": [10.5, 10.5, 29.0], "elements": "Si Si Si O Si O Si O O O O Si Si Si Si O O Si O Si Si O O Si O Si O O Si O O Si O Si O Si Si O Si Si Si O O O O O O O O Si O O O O Si O O O O O O O O O O O O O O O O O O Hf Hf O O O O O O O O O Hf O O O O O O O O Hf O O O Hf O Hf O O Hf O Hf Hf Hf O O O Hf O O Hf Hf O O Hf O O Hf Hf O O O Hf Hf O O Hf Hf O Hf O O O O Hf Hf O O Hf O O Sc Tl Tl O Tl Sc O Tl Tl O Tl O O O", "tags": "10111100011101110101110110100110100001000111000001010100100100000101011121111211211122212221211122121122112222222211222211212111121121211212122111111111111111", "positions_angstrom": [[3.383, 5.378, 11.234], [4.583, 10.281, 6.232], [5.233, 7.668, 11.156], [0.408, 2.735, 11.369], [0.484, 9.435, 11.809], [8.495, 4.052, 10.14], [7.96, 3.932, 8.618], [3.571, 0.845, 5.474], [2.392, 4.998, 7.736], [0.822, 3.434, 13.889], [5.783, 6.942, 9.773], [8.737, 5.22, 11.236], [2.43, 1.911, 5.991], [1.479, 3.378, 15.415], [4.855, 2.567, 10.701], [2.776, 0.537, 9.709], [4.439, 0.126, 7.835], [0.757, 3.998, 12.373], [9.932, 1.533, 7.491], [7.166, 3.265, 12.485], [9.637, 1.678, 11.366], [4.333, 6.491, 11.955], [4.771, 2.489, 9.013], [3.379, 10.331, 11.025], [6.368, 2.695, 11.188], [3.667, 1.329, 8.637], [4.12, 3.938, 11.085], [2.744, 3.464, 5.563], [8.448, 7.494, 6.789], [0.182, 8.445, 13.021], [2.067, 9.897, 11.862], [3.612, 7.319, 6.519], [2.063, 4.91, 12.058], [7.721, 10.218, 6.051], [0.664, 5.128, 5.871], [2.115, 6.365, 8.568], [6.062, 6.389, 8.258], [8.544, 2.352, 12.407], [2.249, 4.91, 6.112], [8.604, 1.15, 8.344], [9.87, 1.815, 5.887], [4.304, 1.173, 11.49], [0.018, 8.753, 10.372], [8.842, 6.671, 10.502], [9.361, 3.34, 5.55], [0.924, 1.578, 5.422], [7.606, 2.42, 8.159], [9.434, 7.773, 8.067], [8.337, 8.736, 5.749], [9.967, 7.451, 9.562], [4.711, 6.505, 7.398], [3.092, 3.095, 15.277], [7.852, 10.403, 7.663], [10.121, 0.302, 12.055], [9.651, 4.77, 6.293], [9.295, 4.494, 7.866], [0.667, 6.42, 9.272], [6.132, 10.405, 5.706], [3.072, 6.178, 5.463], [6.383, 3.096, 13.867], [4.128, 8.732, 5.933], [7.008, 7.414, 7.483], [8.808, 6.131, 5.959], [6.715, 4.896, 8.247], [2.352, 7.602, 7.529], [3.078, 6.153, 9.851], [8.712, 0.802, 5.307], [4.272, 8.998, 10.812], [2.51, 1.845, 7.618], [9.046, 1.18, 9.918], [6.369, 8.222, 12.109], [7.507, 4.89, 12.277], [8.718, 1.689, 23.619], [3.16, 6.938, 19.537], [8.428, 10.444, 19.521], [4.516, 7.015, 18.024], [4.431, 10.363, 17.986], [8.688, 3.44, 21.665], [1.789, 6.986, 17.922], [10.04, 5.05, 12.162], [1.033, 8.675, 23.693], [4.586, 8.696, 20.026], [7.312, 5.177, 19.668], [2.054, 5.23, 19.735], [4.842, 5.177, 22.149], [8.721, 8.681, 23.629], [8.685, 10.428, 21.673], [2.026, 8.709, 19.769], [5.962, 3.43, 21.853], [3.472, 1.681, 23.631], [8.691, 6.939, 21.663], [4.591, 1.638, 19.966], [0.718, 6.933, 21.863], [3.179, 3.44, 19.584], [1.772, 3.388, 18.154], [9.843, 5.184, 19.926], [3.474, 8.672, 23.619], [7.432, 6.93, 23.245], [2.045, 1.622, 19.815], [10.098, 5.185, 22.15], [1.844, 10.479, 17.852], [6.974, 10.374, 17.976], [7.426, 3.435, 23.245], [3.439, 6.91, 21.671], [8.455, 6.897, 19.502], [3.166, 10.433, 19.572], [10.098, 8.68, 22.162], [3.432, 10.434, 21.674], [3.433, 3.421, 21.665], [3.472, 5.168, 23.625], [10.098, 1.682, 22.157], [1.031, 1.683, 23.687], [1.028, 5.183, 23.683], [7.429, 10.432, 23.253], [5.866, 8.676, 18.443], [9.801, 6.964, 17.967], [0.71, 3.432, 21.867], [2.183, 10.428, 23.262], [6.282, 8.678, 23.677], [0.711, 10.43, 21.879], [8.426, 3.43, 19.491], [5.788, 5.173, 18.241], [6.277, 5.181, 23.674], [9.811, 10.418, 18.012], [8.718, 5.189, 23.616], [0.66, 5.166, 18.194], [5.817, 1.668, 18.267], [7.328, 1.675, 19.724], [7.32, 8.665, 19.835], [2.181, 6.924, 23.256], [0.569, 8.676, 18.352], [5.218, 1.602, 16.245], [4.841, 1.682, 22.155], [7.025, 6.999, 17.923], [6.279, 1.688, 23.678], [9.833, 1.674, 19.984], [0.975, 1.953, 16.124], [4.85, 8.676, 22.152], [0.596, 1.705, 18.323], [5.957, 10.431, 21.868], [9.85, 8.669, 19.976], [2.182, 3.428, 23.254], [5.964, 6.927, 21.854], [4.57, 5.216, 19.97], [3.184, 0.88, 16.314], [3.501, 6.631, 15.684], [5.42, 10.304, 13.962], [5.59, 5.141, 16.166], [8.194, 5.519, 15.868], [5.086, 3.382, 15.412], [1.023, 4.766, 16.135], [1.024, 8.913, 15.127], [8.13, 7.791, 13.484], [3.192, 10.098, 14.984], [8.843, 1.798, 15.554], [7.008, 3.392, 17.886], [4.502, 3.441, 18.072], [9.756, 3.391, 17.972]]}, "structure_after_r2SCAN": {"cell_angstrom": [10.5, 10.5, 29.0], "elements": "Si Si Si O Si O Si O O O O Si Si Si Si O O Si O Si Si O O Si O Si O O Si O O Si O Si O Si Si O Si Si Si O O O O O O O O Si O O O O Si O O O O O O O O O O O O O O O O O O Hf Hf O O O O O O O O O Hf O O O O O O O O Hf O O O Hf O Hf O O Hf O Hf Hf Hf O O O Hf O O Hf Hf O O Hf O O Hf Hf O O O Hf Hf O O Hf Hf O Hf O O O O Hf Hf O O Hf O O Sc Tl Tl O Tl Sc O Tl Tl O Tl O O O", "tags": "10111100011101110101110110100110100001000111000001010100100100000101011121111211211122212221211122121122112222222211222211212111121121211212122111111111111111", "positions_angstrom": [[3.475, 5.418, 11.16], [4.583, 10.281, 6.232], [5.351, 7.673, 11.186], [0.488, 2.773, 11.097], [0.549, 9.432, 11.746], [8.54, 4.058, 10.115], [7.96, 3.932, 8.618], [3.571, 0.845, 5.474], [2.392, 4.998, 7.736], [1.057, 3.242, 13.596], [5.825, 6.948, 9.773], [8.805, 5.227, 11.201], [2.43, 1.911, 5.991], [1.809, 3.234, 15.073], [4.916, 2.586, 10.682], [2.835, 0.507, 9.734], [4.439, 0.126, 7.835], [0.864, 3.963, 12.172], [9.932, 1.533, 7.491], [7.291, 3.235, 12.364], [9.755, 1.692, 11.252], [4.364, 6.537, 11.933], [4.771, 2.489, 9.013], [3.477, 10.337, 11.061], [6.46, 2.672, 11.083], [3.667, 1.329, 8.637], [4.266, 4.007, 11.046], [2.744, 3.464, 5.563], [8.448, 7.494, 6.789], [0.163, 8.478, 12.958], [2.164, 9.789, 11.841], [3.612, 7.319, 6.519], [2.121, 4.938, 11.894], [7.721, 10.218, 6.051], [0.664, 5.128, 5.871], [2.115, 6.365, 8.568], [6.062, 6.389, 8.258], [8.687, 2.368, 12.296], [2.249, 4.91, 6.112], [8.604, 1.15, 8.344], [9.87, 1.815, 5.887], [4.342, 1.23, 11.499], [0.073, 8.787, 10.302], [8.894, 6.688, 10.502], [9.361, 3.34, 5.55], [0.924, 1.578, 5.422], [7.606, 2.42, 8.159], [9.434, 7.773, 8.067], [8.337, 8.736, 5.749], [9.995, 7.468, 9.551], [4.711, 6.505, 7.398], [3.416, 2.952, 14.919], [7.852, 10.403, 7.663], [10.306, 0.366, 11.978], [9.651, 4.77, 6.293], [9.295, 4.494, 7.866], [0.682, 6.412, 9.284], [6.132, 10.405, 5.706], [3.072, 6.178, 5.463], [6.552, 3.003, 13.738], [4.128, 8.732, 5.933], [7.008, 7.414, 7.483], [8.808, 6.131, 5.959], [6.715, 4.896, 8.247], [2.352, 7.602, 7.529], [3.15, 6.204, 9.792], [8.712, 0.802, 5.307], [4.472, 9.071, 10.881], [2.51, 1.845, 7.618], [9.06, 1.124, 9.894], [6.525, 8.068, 12.167], [7.578, 4.879, 12.228], [9.262, 1.626, 23.182], [3.702, 6.865, 19.106], [8.971, 10.38, 19.097], [5.061, 6.98, 17.602], [4.968, 10.244, 17.58], [9.232, 3.376, 21.228], [2.342, 6.916, 17.506], [10.114, 5.002, 12.113], [1.577, 8.612, 23.256], [5.124, 8.625, 19.611], [7.861, 5.117, 19.246], [2.6, 5.146, 19.295], [5.386, 5.114, 21.712], [9.265, 8.618, 23.192], [9.229, 10.365, 21.236], [2.568, 8.632, 19.364], [6.506, 3.367, 21.416], [4.016, 1.618, 23.194], [9.235, 6.876, 21.227], [5.132, 1.594, 19.502], [1.262, 6.87, 21.427], [3.725, 3.375, 19.125], [2.316, 3.308, 17.697], [10.382, 5.133, 19.508], [4.018, 8.609, 23.182], [7.976, 6.867, 22.808], [2.592, 1.555, 19.377], [10.642, 5.122, 21.714], [2.372, 10.386, 17.437], [7.527, 10.318, 17.528], [7.97, 3.372, 22.808], [3.983, 6.847, 21.234], [9.0, 6.845, 19.075], [3.7, 10.351, 19.151], [10.642, 8.617, 21.725], [3.976, 10.371, 21.238], [3.977, 3.358, 21.228], [4.016, 5.105, 23.188], [10.642, 1.619, 21.72], [1.575, 1.62, 23.251], [1.572, 5.12, 23.246], [7.973, 10.369, 22.816], [6.413, 8.621, 18.043], [10.355, 6.912, 17.561], [1.254, 3.369, 21.43], [2.727, 10.365, 22.826], [6.826, 8.615, 23.24], [1.255, 10.367, 21.442], [8.945, 3.369, 19.082], [6.354, 5.178, 17.82], [6.821, 5.118, 23.238], [10.337, 10.334, 17.555], [9.262, 5.126, 23.179], [1.179, 5.114, 17.784], [6.361, 1.581, 17.84], [7.862, 1.603, 19.296], [7.863, 8.63, 19.433], [2.725, 6.861, 22.819], [1.125, 8.588, 17.946], [5.634, 1.489, 15.886], [5.385, 1.619, 21.718], [7.562, 6.961, 17.55], [6.823, 1.624, 23.241], [10.364, 1.583, 19.56], [1.321, 1.801, 15.763], [5.394, 8.613, 21.716], [1.121, 1.648, 17.922], [6.501, 10.368, 21.432], [10.39, 8.624, 19.551], [2.726, 3.365, 22.817], [6.508, 6.864, 21.418], [5.115, 5.147, 19.524], [3.679, 0.73, 15.908], [4.285, 6.717, 15.174], [6.009, 10.472, 13.614], [6.11, 5.146, 15.778], [8.781, 4.537, 15.322], [5.339, 3.366, 15.314], [1.387, 4.655, 15.739], [1.686, 8.647, 14.741], [8.244, 7.608, 13.675], [3.75, 10.016, 14.512], [9.556, 0.666, 15.096], [7.527, 3.328, 17.456], [5.019, 3.421, 17.558], [10.287, 3.338, 17.601]]}, "run_times": ["melt and quench of 2 cells with the learned potential PET-MAD, 64 runs (158 atoms): 2,250 to 5,019 s each on 4 vCPUs (AMD EPYC, Intel Xeon).", "r²SCAN relaxation, 125 runs (158 atoms): 89 to 966 s each on 16 vCPUs (AMD EPYC, Intel Xeon).", "HSE06 single point, 4 runs (158 atoms): 521 to 695 s each on 16 vCPUs (AMD EPYC, Intel Xeon)."]}